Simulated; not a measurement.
{"formula": "Y6Ni2Rh", "space_group": "Immm", "property": "plasma frequency and Fermi velocity", "method": {"name": "r²SCAN", "program": "The DFT code and BoltzTraP2 26.3.1", "known_error": "In our tests on 28 metals, its plasma frequencies missed the measured ones by 13% in the median and were mostly too high, most of all in the magnets Fe and FeSn, at 1.7 and 2.6 times the measured."}, "notes": ["BoltzTraP2 interpolated the bands from 591 irreducible k-points. The sums over the Fermi surface are at 300 K, without spin–orbit coupling. The plasma frequency is Drude's, unscreened. All electrons are taken to have one mean free path λ, which isn't calculated. Correlations that make electrons heavier are left out."], "structure": {"cell": {"a": 9.505, "b": 9.539, "c": 9.461}, "sites": [["Y", "8l", 0, 0.3167, 0.26], ["Y", "8m", 0.1878, 0, 0.171], ["Y", "8n", 0.2606, 0.3264, 0], ["Ni", "4g", 0, 0.1648, 0], ["Ni", "4i", 0, 0, 0.383], ["Rh", "2b", 0, 0.5, 0.5], ["Rh", "2d", 0.5, 0, 0.5]], "relaxed_in": "r²SCAN", "starting_structure": "a calculated one from the Alexandria database"}, "values": {"plasma_frequency_eV": 1.67, "rms_fermi_velocity_1e5_m_per_s": 1.77, "resistivity_times_mean_free_path_1e-16_ohm_m2": 34.8, "lowest_plasma_frequency_eV": 1.43, "highest_plasma_frequency_eV": 1.81, "resistivity_times_mean_free_path_along_best_axis_1e-16_ohm_m2": 28.8, "resistivity_times_mean_free_path_along_worst_axis_1e-16_ohm_m2": 44.6}, "ground_state": {"method": "r²SCAN", "program": "dft", "energy_above_hull_meV_per_atom": 38, "magnetic_order": "none"}, "notes_on_the_results": {"notes": ["The plasma frequency is 1.81 eV along a, 1.73 along c and 1.43 along b, with a root mean square of 1.67. On their own k-mesh, these sums have 0.80 states per eV and atom at the Fermi level.", "The resistivity times λ is 28.8 × 10⁻¹⁶ Ω m² along a, 34.3 along c and 44.6 along b, with a harmonic mean of 34.8."]}, "run_times": {"this_property": ["r²SCAN single point with band energies, 7 runs (18 atoms, 96 k-points): from 13 s (bands at 38 k-points) to 75 s (bands at 591 k-points) on 16 vCPUs (AMD EPYC), summing to 4.4 min.", "BoltzTraP2, band interpolation and Boltzmann transport, 4 runs (18 atoms): from 3 s (11 bands, 38 irreducible k-points) to 5 s (12 bands, 591 irreducible k-points) on 4 vCPUs (AMD EPYC), summing to 15 s.", "Together these used 71 vCPU-minutes."]}}